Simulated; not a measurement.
{"formula": "Sc8GeAs3Se4", "space_group": "R-3m", "property": "plasma frequency and Fermi velocity", "method": {"name": "r²SCAN", "program": "The DFT code and BoltzTraP2 26.3.1", "known_error": "In our tests on 28 metals, its plasma frequencies missed the measured ones by 13% in the median and were mostly too high, most of all in the magnets Fe and FeSn, at 1.7 and 2.6 times the measured."}, "notes": ["BoltzTraP2 interpolated the bands from 489 irreducible k-points. The sums over the Fermi surface are at 300 K, without spin–orbit coupling. The plasma frequency is Drude's, unscreened. All electrons are taken to have one mean free path λ, which isn't calculated. Correlations that make electrons heavier are left out."], "structure": {"cell": {"a": 7.736, "c": 19.063}, "sites": [["Sc", "6c", 0, 0, 0.2548], ["Sc", "18h", 0.1653, 0.8347, 0.0786], ["Ge", "3a", 0, 0, 0], ["As", "9e", 0.5, 0, 0], ["Se", "3b", 0, 0, 0.5], ["Se", "9d", 0.5, 0, 0.5]], "relaxed_in": "r²SCAN", "starting_structure": "a calculated one from the Alexandria database"}, "values": {"plasma_frequency_eV": 4.18, "rms_fermi_velocity_1e5_m_per_s": 6.4, "resistivity_times_mean_free_path_1e-16_ohm_m2": 18.4, "lowest_plasma_frequency_eV": 3.96, "highest_plasma_frequency_eV": 4.29, "resistivity_times_mean_free_path_along_best_axis_1e-16_ohm_m2": 17.9, "resistivity_times_mean_free_path_along_worst_axis_1e-16_ohm_m2": 19.7}, "ground_state": {"method": "r²SCAN", "program": "dft", "energy_above_hull_meV_per_atom": 1, "magnetic_order": "none"}, "notes_on_the_results": {"notes": ["The plasma frequency is 4.29 eV in the ab plane and 3.96 along c, with a root mean square of 4.18. On their own k-mesh, these sums have 0.34 states per eV and atom at the Fermi level.", "The resistivity times λ is 17.9 × 10⁻¹⁶ Ω m² in the ab plane and 19.7 along c, with a harmonic mean of 18.4."]}, "run_times": {"this_property": ["r²SCAN single point with band energies, 7 runs (16 atoms, 5×5×5 k-mesh): from 10 s (bands at 32 k-points) to 51 s (bands at 320 k-points) on 16 vCPUs (AMD EPYC), summing to 3.5 min.", "BoltzTraP2, band interpolation and Boltzmann transport, 4 runs (16 atoms, 6 bands): from 4 s (32 irreducible k-points) to 5 s (489 irreducible k-points) on 4 vCPUs (AMD EPYC), summing to 17 s.", "Together these used 57 vCPU-minutes."]}}